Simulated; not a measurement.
{"formula": "AgPbOBr", "space_group": "P4/nmm", "property": "dielectric response", "method": {"name": "r²SCAN perturbation theory for the field, and r²SCAN+rVV10 finite displacements for the vibrations, at 0 K", "program": "dft", "known_error": "In our tests of r²SCAN on salts of Pb or Bi, without spin–orbit coupling, no electronic permittivity under 10 was compared with a measurement."}, "notes": ["The indices and the reflectance, at normal incidence, hold well below the gap and above the vibrations, and the polarisability is by Clausius and Mossotti's relation. A single permittivity is a mean over directions, and the single index and the reflectance follow from the mean electronic permittivity. The principal indices are listed lowest first, and the birefringence is their spread.", "Tensors have x along a and y in the plane of a and b, and a Born tensor is that of the atom at its site's listed position, with a row for each direction of the field.", "The listed frequencies are harmonic, at Γ and transverse, with each degenerate set given once, and a negative one is imaginary. Stability away from Γ wasn't calculated.", "The remaining notes are on the crystal's structure and ground state.", "r²SCAN+rVV10 puts Cu's and Ag's filled d levels too high, so such a compound's gap is typically 0.8 to 1.5 eV too narrow, and can close."], "caution": "Some of these results are doubtful; see the notes after them.", "structure": {"origin_choice": 2, "cell": {"a": 3.914, "c": 13.8}, "sites": [["Ag", "2c", 0.25, 0.25, 0.4228], ["Pb", "2c", 0.25, 0.25, 0.9118], ["O", "2a", 0.75, 0.25, 0], ["Br", "2c", 0.25, 0.25, 0.6247]], "relaxed_in": "r²SCAN+rVV10", "starting_structure": "a calculated one from the Materials Project"}, "values": {"static_permittivity": null, "electronic_permittivity": 4.57, "ionic_permittivity": null, "refractive_index": 2.14, "principal_refractive_indices": [2.107, 2.153, 2.153], "birefringence": 0.045, "reflectance_below_the_gap": 0.131, "electronic_polarisability_Å3_per_formula_unit": 13.7, "static_permittivity_tensor": null, "electronic_permittivity_tensor": [[4.63, 0, 0], [0, 4.63, 0], [0, 0, 4.44]], "born_charges_e": [{"site": "Ag", "mean": 1.29, "tensor": [[1.52, 0, 0], [0, 1.52, 0], [0, 0, 0.83]]}, {"site": "Pb", "mean": 2.42, "tensor": [[2.91, 0, 0], [0, 2.91, 0], [0, 0, 1.45]]}, {"site": "O", "mean": -2.42, "tensor": [[-2.91, 0, 0], [0, -2.91, 0], [0, 0, -1.45]]}, {"site": "Br", "mean": -1.29, "tensor": [[-1.51, 0, 0], [0, -1.51, 0], [0, 0, -0.84]]}], "infrared_active_frequencies_cm-1": [-12, 28, 90, 118, 268, 491], "permittivity_that_each_adds": null, "other_optical_frequencies_cm-1": [-22, 31, 82, 107, 123, 155, 355, 437], "highest_polar_longitudinal_frequency_cm-1": 506}, "ground_state": {"method": "r²SCAN+rVV10", "program": "dft", "energy_above_hull_meV_per_atom": 86, "magnetic_order": "none"}, "notes_on_the_results": {"notes": ["The least direct gap is only 0.68 eV in r²SCAN+rVV10, whose gaps are usually too narrow, and spin–orbit coupling is left out, so the electronic permittivity and the figures that follow from it may be far off.", "The static permittivity is too unsure to count as a result. A vibration at Γ is imaginary, at 22i cm⁻¹, so in r²SCAN+rVV10 the crystal would distort, unless zero-point motion or heat holds it. The ions' response holds only at a minimum. Moving the atoms along the vibration at 22i cm⁻¹ would lower the space group to C2/m or P2_1/m, or further, depending on how its components are combined. From the electrons and the real vibrations alone, the static permittivity would be 11.2 in the plane of a and b and 5.31 along c, with a mean of 9.26.", "The lowest optical vibration's kinetic energy is 63% Ag and 37% Br, and the highest one's 93% O.", "The structure's symmetry forbids piezoelectricity."]}, "run_times": {"this_property": ["r²SCAN+rVV10 finite-difference Γ-point phonons with their ground state, 2 runs (8 atoms): 42 s (196 k-points) and 3.9 min (726 k-points) on 16 vCPUs (Intel Xeon).", "r²SCAN DFPT permittivity and Born charges with their ground state (8 atoms, 196 k-points, 676-point k-mesh for the density and further k-points of its own for the field's response): 45 s on 16 vCPUs (AMD EPYC).", "Together these used 85 vCPU-minutes."]}}